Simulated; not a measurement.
{"step": "Sc(C2H5)Cl2* → ScCl2* + C2H5*", "face": "Al₃Sc(111)", "about": "Part of a network of reactions for the thermal atomic layer deposition of Al3Sc on itself. The slab was cut from the crystal at rev-vdW-DF2's lattice (a = 4.094 Å), and is 7.3 Å thick, with its lowest 50% of atoms held and Al and Sc outermost. In rev-vdW-DF2 it had the lowest surface energy of 9 endings of 5 low-index faces that aren't polar, each in its smallest cell, at chemical potentials midway between those of the film's equilibria with its two neighbouring solids. In rev-vdW-DF2's tests of this slab with Cl, CO and an adatom, a finer k-mesh than the energies' moved an energy of adsorption by up to 0.03 eV (2.3%), a wider cell (where the site was the same) by 0.04 eV (2.8%), and more held layers by 0.11 eV (7.6%), where the percentages are of those energies' mean size.", "method": "Plane-wave PAW DFT in our DFT code. rev-vdW-DF2 made the structures and vibrations, from starts that learned potentials proposed, and r²SCAN+rVV10, optB88-vdW and RPBE are single points on those structures. optB88-vdW is close kin to rev-vdW-DF2, so their agreement shows little, and RPBE has no dispersion, so it binds large fragments too weakly. A star marks what is adsorbed. Each fragment is alone in its cell on a clean face, where a film that grows is crowded and rough. Energies are electronic, with no zero-point energy unless they say so. The slab is Al48Sc16, with its lowest 32 atoms held, in a cell of 1.16 nm² by 25 Å, with a dipole correction. Its k-mesh is 2×2 shifted for structures and 3×3 shifted for energies, which are extrapolated from a Gaussian smearing of 0.2 eV. Each energy had a search for lower electronic states. rev-vdW-DF2's also tested for a magnet, and the other methods have spin only where it found one. Wavenumbers are with the slab held still, so by the reduced mass the stretch of a bond to one of its atoms is too low, by up to about half where that atom is much the lighter. Reactants and products are each at their lowest found, and apart, from runs that aren't among those timed here. Atoms count as bonded within 1.22 times the sum of their covalent radii plus 0.1 Å, and hollows of different stacking aren't told apart.", "search": "The learned potential PET-MAD began 18 scans and 40 guesses with the bonds half made, and refined the lowest, which it also tried at 24 other places. Another learned potential climbed from 32 copies of the lowest tops. DFT tried 3 of the lowest paths, and a lower one may exist. Moves between sites and conformers are taken to be faster than the step. One calculator jumped between all these structures, which is the likely cause of any warning on its trajectory's energy.", "known_errors": ["Against 15 barriers of small molecules on Ru, Rh, Ir and NiAl, derived from measurements (three are those of functionals that match molecular beams, one of them RPBE), the mean absolute error was 0.41 eV (46% of the mean size) in rev-vdW-DF2, 0.50 (55%) in r²SCAN+rVV10, 0.35 (39%) in optB88-vdW and 0.16 (18%) in RPBE. On average rev-vdW-DF2 put the 7 from the gas 0.56 eV (77%) too low, the 5 splittings on the surface 0.29 eV (31%) too low and the 3 recombinations 0.28 eV (22%) too high. In rev-vdW-DF2, 29 differences between them of over 0.2 eV (0.87 on average) were 58% off, and 86% had the right sign. So rev-vdW-DF2 missed our pass mark (0.2 eV and 25%, with differences under 50% off and 85% right in sign). RPBE met it. Trends between faces are barely tested. No measured case had a halogen, a precursor or a large ligand, or was on Mo or a silicide.", "In all 26 whole reactions that were checked against tabulated enthalpies (of metal halides, carbonyls and RuO₄), all four methods put the way from the gaseous precursor to the film too far uphill, by a mean 1.6 to 1.9 eV a molecule (47% to 57% of the mean size). Their spread doesn't show this error, and how it's shared among the steps is unknown.", "A random 162 steps were searched again on PET-MAD alone, about three times as hard and from another seed. In rev-vdW-DF2 its top was over 0.1 eV lower (about 14% of a typical barrier) in 24, and that much higher in 11. Only 10 of the lower ones were converged saddles that lead to the products, and those were at most 0.5 eV lower.", "As a test of the program alone, VASP made r²SCAN+rVV10 single points on the same structures for 1099 steps of smaller fragments without spin. Its barriers differed from our DFT code's by a mean 0.004 eV (0.6% of their mean size), and by at most 0.03."], "outcome": "The top is a saddle that was converged on DFT's forces, with a negative curvature along its mode. DFT relaxations from its two sides gave the structures before and after it. Those could stop at 0.05 eV/Å, so either may be a shelf and no true minimum.", "top_above_the_reactants_eV": {"r²SCAN+rVV10": 0.58, "optB88-vdW": 0.61, "RPBE": 0.61}, "reaction_energy_eV": {"rev-vdW-DF2": 0.06, "r²SCAN+rVV10": 0.03, "optB88-vdW": 0.13, "RPBE": 0.09, "range": "0.10 eV, of values near zero (0.10 eV without RPBE)", "signs": "too near zero to tell"}, "rates": {"about": "By transition-state theory, at kT/h over the highest in free energy of the top and the two sides, with no tunnelling, diffusion or count of equivalent paths. Where two fragments meet, a constant is per site, and is to be multiplied by both coverages. The adsorbate's atoms vibrate harmonically on a rigid slab, with imaginary modes and those under 50 cm⁻¹ raised to that, which understates the entropy of what is loosely bound.", "°C": [200, 300, 400], "forward": {"rev-vdW-DF2_zero_point_change_to_the_top_eV": -0.03, "rev-vdW-DF2_prefactor_over_the_top_at_300_°C_per_s": "7.5e+12", "log10_rate_constant_per_s": {"rev-vdW-DF2": [7.4, 8.4, 9.1], "r²SCAN+rVV10": [7.0, 8.0, 8.8], "optB88-vdW": [6.7, 7.8, 8.6], "RPBE": [6.7, 7.8, 8.6], "range": [0.7, 0.6, 0.5], "range_without_RPBE": [0.7, 0.6, 0.5]}}, "backward": {"rev-vdW-DF2_zero_point_change_to_the_top_eV": -0.05, "rev-vdW-DF2_prefactor_over_the_top_at_300_°C_per_s": "2.9e+13", "log10_rate_constant_per_s": {"rev-vdW-DF2": [8.8, 9.7, 10.3], "r²SCAN+rVV10": [8.1, 9.0, 9.7], "optB88-vdW": [8.8, 9.7, 10.3], "RPBE": [8.4, 9.3, 10.0], "range": [0.7, 0.7, 0.6], "range_without_RPBE": [0.7, 0.7, 0.6]}}}, "in_rev-vdW-DF2": {"apart": {"Sc(C2H5)Cl2*": "Sc to 3 Al and 1 Sc; C to 1 Sc; H to 1 Sc; Cl to 1 Sc (×2)", "ScCl2*": "Sc to 3 Al and 2 Sc; Cl to 1 Sc (×2)", "C2H5*": "C to 1 Al and 1 Sc; C to 1 Sc"}, "along_the_path": {"before": {"eV_against_the_top_on_the_structures_mesh": -0.15, "parting_Sc1–C2_Å": 2.63, "bonded": "Sc to 3 Al and 2 Sc; C to 1 Al; C to 1 Sc; Cl to 1 Sc (×2)"}, "top": {"eV_against_the_top_on_the_structures_mesh": 0.0, "parting_Sc1–C2_Å": 3.22, "bonded": "Sc to 3 Al and 2 Sc; C to 1 Sc (×2); Cl to 1 Sc (×2)"}, "after": {"eV_against_the_top_on_the_structures_mesh": -0.38, "parting_Sc1–C2_Å": 4.21, "bonded": "Sc to 3 Al and 2 Sc; C to 1 Al and 1 Sc; C to 1 Sc; H to 1 Sc; Cl to 1 Sc (×2)"}}, "at_the_top": {"bonds_to_the_slab_Å": {"Sc1–Al(s)": [2.67, 2.91, 2.94], "Sc1–Sc(s)": [3.6, 3.63], "C2–Sc(s)": [2.5], "C5–Sc(s)": [2.54], "Cl9–Sc(s)": [2.68], "Cl10–Sc(s)": [2.68]}, "own_bonds_Å": {"C2–C5": 1.52, "Sc1–Cl9": 2.43, "Sc1–Cl10": 2.45}, "bader_charge_e": -0.76, "bader_charges_e": {"Sc1": 1.43, "C5": -0.09, "Cl9": -0.74, "Cl10": -0.74}, "work_function_eV": {"clean": 4.43, "with_it": 4.03}, "d_band_centre_of_the_bonded_atoms_when_clean_eV": 1.95, "largest_move_of_a_slab_atom_Å": 0.33, "wavenumbers_cm-1": "143i 98i 59 66 77 100 117 123 134 136 199 218 283 303 316 553 797 876 964 1091 1159 1340 1396 1414 1448 2763 2790 2842 2896 2967", "structure_Å": "Sc1 0.00 0.00 2.00; C2 3.21 0.18 1.87; H3 2.37 -0.39 2.34; H4 4.07 -0.46 2.15; C5 3.35 1.55 2.53; H6 4.26 2.09 2.16; H7 3.48 1.51 3.62; H8 2.48 2.21 2.34; Cl9 -1.89 1.38 2.68; Cl10 0.28 -2.34 2.65; Sc(s) -2.43 1.84 0.10; Sc(s) 0.39 -3.04 0.06; Al(s) 0.43 1.90 -0.16; Al(s) 1.88 -0.60 -0.17; Al(s) -1.11 -0.65 -0.34; Sc(s) 3.31 1.84 0.01"}}, "doubts": ["Some of these results are doubtful; see the notes after them."], "notes_on_the_results": {"doubts": ["The top has a second imaginary mode, of 98i cm⁻¹, so a lower structure may lie near."]}, "run_times": ["a search for a fragment's poses with the learned potential PET-MAD (74 atoms): 720 s on 16 vCPUs (Intel Xeon).", "a search for a step's saddles with the learned potential PET-MAD (74 atoms): 1,204 s on 16 vCPUs (Intel Xeon).", "rev-vdW-DF2 search for a saddle and its ends in our DFT code, with the learned potential PET-MAD choosing the steps, 4 runs (74 atoms): 99 to 831 s each on 16 vCPUs (AMD EPYC, Intel Xeon).", "rev-vdW-DF2 relaxation of a slab in our DFT code (64 atoms): 17 s on 16 vCPUs (AMD EPYC).", "rev-vdW-DF2 single point on a slab in our DFT code, with a search for lower electronic states, 3 runs (64 to 74 atoms): 14 to 302 s each on 16 vCPUs (AMD EPYC, Intel Xeon).", "r²SCAN+rVV10 single point on a slab in our DFT code, with a search for lower electronic states, 2 runs (64 to 74 atoms): 59 to 251 s each on 16 vCPUs (AMD EPYC, Intel Xeon).", "optB88-vdW single point on a slab in our DFT code, with a search for lower electronic states, 2 runs (64 to 74 atoms): 23 to 25 s each on 16 vCPUs (AMD EPYC).", "RPBE single point on a slab in our DFT code, with a search for lower electronic states, 2 runs (64 to 74 atoms): 12 to 29 s each on 16 vCPUs (AMD EPYC, Intel Xeon).", "searches for saddles and their ends with a learned potential, and not DFT (74 atoms): 27 s on one shared H100.", "rev-vdW-DF2 force constants of an adsorbate by finite differences in our DFT code, 2 runs (74 atoms): 279 to 425 s each on 16 vCPUs (AMD EPYC, Intel Xeon)."]}